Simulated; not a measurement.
{"formula": "BaZnOTe", "space_group": "P3m1", "property": "Bader charges", "method": {"name": "r²SCAN+rVV10, with Bader's analysis of the density", "program": "our DFT code", "known_error": "In our tests on over 100 crystals, our DFT code's and VASP's mean charges of an element differed by 0.01 e in the median, and by about 0.3 e at most, in perchlorates, where our DFT code's match a calculation with all the electrons."}, "notes": ["A Bader charge is not an oxidation state: in a salt it's usually smaller, and in an alloy it also counts how the atoms share the space.", "Our own script averages the atoms' charges, and gives any maximum of the density on a bond between two like atoms of a non-metal or metalloid to those atoms.", "The values leave out spin–orbit coupling.", "The remaining notes are on the crystal's structure and ground state.", "The gap of an oxide of Zn, Cd, In or tetravalent Sn in r²SCAN+rVV10 is often half the real one.", "With spin–orbit coupling a gap in r²SCAN+rVV10 is usually too narrow, so it needn't be nearer the real one than the gap without."], "values": {"mean_charges_e": {"Ba": 1.51, "Zn": 0.75, "O": -1.38, "Te": -0.89}, "mean_basin_volumes_Å3": {"Ba": 27.2, "Zn": 14.8, "O": 17.0, "Te": 41.8}}, "structure": {"cell": {"a": 4.319, "c": 6.237}, "sites": [["Ba", "1a", 0, 0, 0], ["Zn", "1b", "1/3", "2/3", 0.4026], ["O", "1b", "1/3", "2/3", 0.0997], ["Te", "1c", "2/3", "1/3", 0.5599]], "relaxed_in": "r²SCAN+rVV10", "starting_structure": "a calculated one from the Alexandria database"}, "ground_state": {"method": "r²SCAN+rVV10", "program": "our DFT code", "energy_above_hull_meV_per_atom": 48, "magnetic_order": "none"}, "notes_on_the_results": {"notes": ["The remaining notes are on the crystal's structure and ground state.", "Another structure of this formula, one from Alexandria in space group P6_3mc, lies 14 meV per atom below the crystal."]}, "run_times": {"this_property": ["Our DFT code, r²SCAN+rVV10 single point with Bader charges (4 atoms, 450 k-points): 12 s on 4 vCPUs (AMD EPYC)."]}}